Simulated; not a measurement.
{"formula": "Ca12Al14O33", "space_group": "I-4", "property": "the optical frequencies, with the atoms that move in each", "method": {"name": "lattice dynamics at Γ, starting from the crystal as relaxed in r²SCANh", "program": "our DFT code", "run_in": "r²SCANh", "as_run": ["Our DFT code calculated the vibrations at Γ by perturbation theory in r²SCANh, for the relaxed crystal. The force constants come from a coarser k-mesh than usual, and are corrected by the change that r²SCAN shows between the two."], "in_general": "The harmonic frequencies at the zone centre of the primitive cell are calculated in the ground state's own method and magnetic order, for a metal or an insulator. They leave out the longitudinal shift, anharmonicity and the rest of the zone, so they can't show that a crystal is stable. Against 15 or more crystals' measurements, r²SCAN's and HSE06's highest frequency was typically 2 or 3% off, more if soft. Our DFT code gives the force constants, or VASP the forces on displaced atoms, from which our own scripts take them. The scripts impose the crystal's symmetry and the acoustic sum rule, and find the modes.", "caveats": ["The real crystal has an extra oxide ion in a sixth of its cages, at random. This is an ordered model of it."]}, "notes": ["Our DFT code calculated the vibrations at Γ by perturbation theory in r²SCANh, for the relaxed crystal. The force constants come from a coarser k-mesh than usual, and are corrected by the change that r²SCAN shows between the two."], "structure": {"cell": {"a": 11.979, "c": 11.882}, "sites": [["Ca", "4e", 0, 0, 0.3212], ["Ca", "4f", 0, 0.5, 0.5144], ["Ca", "8g", 0.1112, 0.2467, 0.1225], ["Ca", "8g", 0.1353, 0.7544, 0.6232], ["Al", "2a", 0, 0, 0], ["Al", "2c", 0, 0.5, 0.25], ["Al", "8g", 0.0164, 0.769, 0.8566], ["Al", "8g", 0.0182, 0.7303, 0.3924], ["Al", "8g", 0.126, 0.2504, 0.6255], ["O", "2b", 0, 0, 0.5], ["O", "8g", 0.0354, 0.1923, 0.7232], ["O", "8g", 0.0374, 0.3078, 0.5247], ["O", "8g", 0.058, 0.5971, 0.341], ["O", "8g", 0.0589, 0.8931, 0.9206], ["O", "8g", 0.0676, 0.3181, 0.9362], ["O", "8g", 0.0689, 0.1939, 0.3067], ["O", "8g", 0.1473, 0.7114, 0.8163], ["O", "8g", 0.1534, 0.7796, 0.4272]], "relaxed_in": "r²SCANh", "starting_structure": "a calculated one from the Alexandria database"}, "values": {"lowest_optical_vibration_at_Γ_in_cm⁻¹": 37, "highest_vibration_at_Γ_without_the_longitudinal_shift_in_cm⁻¹": 943}, "notes_on_the_results": {"notes": ["Optical vibrations at Γ in cm⁻¹, each with the element that has the largest share of its kinetic energy: 37 (×2, 75% O), 71 (71% Ca), 76 (×2, 77% O), 103 (47% O), 124 (×2, 53% O), 138 (×2, 51% Ca), 138 (54% O), 143 (49% Ca), 148 (68% Ca), 155 (×2, 43% O), 158 (57% Ca), 158 (46% Ca), 161 (×2, 63% Ca), 162 (44% O), 164 (50% Ca), 172 (69% Ca), 172 (×2, 76% Ca), 179 (43% Ca), 180 (×2, 47% Ca), 183 (55% Ca), 184 (50% Ca), 187 (59% Ca), 188 (×2, 47% Ca), 189 (75% Ca), 193 (46% Ca), 197 (×2, 57% Ca), 209 (×2, 68% Ca), 213 (53% O), 213 (55% O), 218 (×2, 47% O), 223 (49% Ca), 228 (×2, 51% O), 238 (46% O), 241 (×2, 48% O), 242 (50% O), 244 (69% O), 250 (65% Ca), 253 (69% O), 255 (48% O), 257 (×2, 53% Ca), 266 (66% Ca), 266 (×2, 57% O), 267 (48% Ca), 270 (×2, 60% Ca), 273 (56% O), 275 (63% O), 278 (×2, 58% O), 278 (62% O), 283 (65% O), 286 (×2, 58% O), 288 (43% O), 297 (×2, 57% O), 299 (59% O), 303 (68% O), 309 (73% O), 313 (×2, 63% O), 316 (76% O), 320 (79% O), 324 (×2, 69% O), 330 (81% O), 342 (87% O), 344 (×2, 54% O), 350 (70% O), 352 (47% O), 354 (×2, 48% O), 357 (48% O), 364 (×2, 55% O), 368 (68% O), 385 (68% O), 390 (×2, 74% O), 395 (77% O), 396 (81% O), 406 (×2, 62% O), 411 (80% O), 416 (64% O), 417 (76% O), 417 (×2, 76% O), 423 (74% O), 425 (×2, 76% O), 428 (77% O), 440 (76% O), 446 (×2, 78% O), 447 (75% O), 448 (80% O), 455 (62% O), 463 (×2, 60% O), 514 (×2, 57% O), 521 (63% O), 526 (69% O), 526 (63% O), 550 (61% O), 568 (69% O), 581 (×2, 61% O), 583 (62% O), 586 (55% Al), 596 (×2, 52% Al), 603 (63% O), 615 (×2, 65% Al), 616 (56% Al), 628 (57% Al), 629 (×2, 68% Al), 639 (67% Al), 643 (71% Al), 652 (57% Al), 660 (×2, 63% Al), 781 (71% O), 790 (×2, 58% O), 792 (58% O), 824 (61% O), 825 (×2, 66% O), 829 (75% O), 834 (×2, 71% O), 834 (74% O), 846 (×2, 74% O), 854 (73% O), 862 (72% O), 864 (64% O), 864 (×2, 73% O), 865 (63% O), 889 (79% O), 897 (83% O), 898 (×2, 77% O), 899 (86% O), 904 (85% O), 910 (×2, 81% O), 929 (81% O), 930 (76% O), 940 (×2, 75% O), 943 (74% O). In a polar crystal these are the transverse frequencies.", "Each element's frequency in cm⁻¹, if one of its atoms moved in every primitive cell, all in step, with the other atoms held, as a root mean square over sites and directions: Ca 237, Al 555 and O 531. The root mean square of all the frequencies at Γ, with the three acoustic ones as zero, is 492 cm⁻¹."]}, "run_times": {"this_calculation": ["Our DFT code, r²SCANh DFPT Γ-point phonons with their ground state (59 atoms, 4 k-points): 2.4 h on 32 vCPUs (AMD EPYC).", "Our DFT code, r²SCAN DFPT Γ-point phonons with their ground state, 2 runs (59 atoms): 2.1 min (4 k-points) and 4.7 min (3×3×3 k-mesh) on 16 vCPUs (AMD EPYC).", "Together these used 77 vCPU-hours."]}}